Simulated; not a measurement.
{"formula": "Y2MgIr2", "space_group": "C2/c", "property": "relaxed structure and formation energy", "method": {"name": "r²SCAN", "program": "our DFT code", "known_error": "On alloys and other crystals with few anions or none in our tests, it missed measured formation enthalpies by 0.05 eV per atom and volumes by 1.5% on average. Its competing phases and elements may have used any of our builds. Put on one zero, their energies agreed within 0.13 meV per atom in nine of ten, but about one magnetic run in fifty ended in another state."}, "notes": ["A learned potential took the relaxation's first steps, and DFT finished it. No distortion of lower symmetry was looked for, except any that an order of spins or orbitals brings, so the crystal may be unstable against one.", "The values with spin–orbit coupling rest on a further run, with no atom moved. All the others leave it out. In our tests on six compounds, our DFT code and VASP differed by 0.01 eV per atom on average in the coupling's effect on the formation energy.", "The hull is built from a list of measured and predicted phases of these elements, in the same method. Most of those were relaxed by a learned potential and then loosely by DFT, which in a few left the potential's cell as it was.", "In our tests the cohesive energies of 22 transition metals missed by 0.4 eV per atom on average, and a compound carries its elements' errors in proportion.", "The states at the Fermi level are averaged over about 0.1 eV.", "The formation energy is relative to hcp Y (ferromagnetic in r²SCAN, unlike the real metal; the moments lower that metal by about 40 meV per Y atom), hcp Mg and fcc Ir."], "values": {"formation_energy_eV_per_atom": -0.773, "energy_above_hull_meV_per_atom": 28, "cohesive_energy_eV_per_atom": 5.61, "band_gap_eV": 0.0, "states_at_fermi_level_per_eV_per_atom": 0.36, "unenhanced_sommerfeld_coefficient_mJ_per_K2_per_mol_of_atoms": 0.85, "density_g_per_cm3": 9.17, "volume_Å3_per_atom": 21.23, "magnetic_order": "none", "formation_energy_with_spin_orbit_eV_per_atom": -0.759, "band_gap_with_spin_orbit_eV": 0.0, "states_at_fermi_level_with_spin_orbit_per_eV_per_atom": 0.35, "dimensions_of_bonding": 3, "is_polar": false, "nearest_neighbours_Å": {"Ir–Ir": 2.55, "Mg–Ir": 2.68, "Y–Ir": 2.9}, "neighbours": {"Y": "6 Ir at 2.90 to 3.33 Å, 4 Mg at 3.23 to 3.45 Å and 3 Y (2 at 3.54 and 1 at 3.59 Å)", "Mg": "4 Ir (2 at 2.68 and 2 at 2.70 Å) and 8 Y at 3.23 to 3.45 Å", "Ir": "1 Ir at 2.55 Å, 2 Mg at 2.68 and 2.70 Å and 6 Y at 2.90 to 3.33 Å [1 more Ir at 3.27 Å]"}, "lowest_mixture_of_other_formulas": [{"formula": "YMgIr", "space_group": "Pnma", "share_of_atoms": 0.6, "formation_energy_eV_per_atom": -0.714, "structure_is_from": "OQMD"}, {"formula": "Y4Ir3", "space_group": "R-3m", "share_of_atoms": 0.28, "formation_energy_eV_per_atom": -0.859, "structure_is_from": "Alexandria"}, {"formula": "YIr2", "space_group": "Fd-3m", "share_of_atoms": 0.12, "formation_energy_eV_per_atom": -0.872, "structure_is_from": "the Materials Project"}], "energy_above_that_mixture_meV_per_atom": 1}, "structure": {"cell": {"a": 10.204, "b": 5.44, "c": 8.04, "beta": 107.92}, "sites": [["Y", "8f", 0.1456, 0.1538, 0.1469], ["Mg", "4e", 0, 0.6328, 0.25], ["Ir", "8f", 0.1401, 0.3444, 0.5156]], "relaxed_in": "r²SCAN", "before_relaxation": {"source": "a calculated one from the Alexandria database", "space_group": "C2/c", "cell": {"a": 10.236, "b": 5.456, "c": 8.1, "beta": 107.83}, "sites": [["Y", "8f", 0.1459, 0.1536, 0.1469], ["Mg", "4e", 0, 0.6367, 0.25], ["Ir", "8f", 0.1395, 0.346, 0.5152]]}}, "notes_on_the_results": {"notes": ["The crystal lies 28 meV per atom above another structure of this formula, one from Alexandria in space group Immm. That structure has a formation energy of −0.801 eV per atom and 20.9 Å³ per atom, and is listed with 5 atoms in its primitive cell. On its own mesh of k-points, that structure's gap is zero in r²SCAN.", "No lower state came from starting with parallel spins."]}, "run_times": {"relaxation_and_ground_state": ["The learned potential PET-MAD, first guess at the structure, which DFT may not use (10 atoms): 12 s on 4 vCPUs (Intel Xeon).", "Our DFT code, r²SCAN single point, 2 runs (10 atoms): 15 s (50 k-points, spin-polarised) and 16 s (192 k-points, light settings) on 4 vCPUs.", "Our DFT code, r²SCAN single point, 3 runs (10 atoms): from 6 s to 22 s (both of those: 192 k-points, spin-polarised, light settings) on 16 vCPUs, summing to 39 s.", "Our DFT code, r²SCAN relaxation (10 atoms, 192 k-points, 7 steps): 22 s on 16 vCPUs (AMD EPYC).", "Our DFT code, r²SCAN single point with band energies (10 atoms, 240 k-points, bands at 297 k-points): 18 s on 16 vCPUs (AMD EPYC).", "Our DFT code, r²SCAN single point with density of states (10 atoms, 98 k-points, 784-point k-mesh for the density of states): 20 s on 16 vCPUs (Intel Xeon).", "Our DFT code, r²SCAN+SOC single point with density of states (10 atoms, 98 k-points, 784-point k-mesh for the density of states): 32 s on 16 vCPUs (AMD EPYC).", "Together these used 38 vCPU-minutes."]}}